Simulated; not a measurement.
{"formula": "BiGaO3", "space_group": "R3c", "property": "lattice thermal conductivity", "of": {"temperature_K": 300}, "method": {"name": "the phonons' Boltzmann equation with three-phonon, four-phonon and isotope scattering, and wave-like tunnelling between branches, on forces from r²SCAN", "program": "The DFT code, phono3py 4.13 and FourPhonon 1.3, with our own scripts for the force constants", "known_error": "In our test of r²SCAN near 300 K on 7 crystals with such strongly damped phonons, it was typically a factor of 1.4 from the measured value, and mostly too low."}, "notes": ["The crystal is taken as perfectly ordered, and any mixing of its elements on one kind of site, as in a solid solution, would usually lower the conductivity, and greatly if their masses differ widely.", "The conductivity is a mean over directions, for the perfect lattice as it is at 0 K, whether or not that survives to this temperature.", "The force constants were fitted to the forces in 142 randomly displaced supercells, with Born charges found by perturbation theory with r²SCAN.", "The strongest bonds set the cubic forces' share, which says little of a loosely held atom.", "The carriers' medians are weighted by the heat that each mode carries, and that of the free path needn't be the product of the other two. These medians follow whichever modes still carry the heat, so more scattering can raise them.", "Branches are counted from the lowest at each wavevector.", "The phonons' mesh has 1,215 wavevectors, and a listed mode's share of the heat is that of all its equivalent wavevectors together. The modes nearest Γ also stand for the longer waves that the mesh misses, so their shares, and those of the lowest frequencies, depend on the mesh.", "Tunnelling between branches is in the conductivity, and is left out of the shares of the heat and of the medians.", "Wavevectors q are in the reciprocal axes of the conventional cell.", "The vibrations are calculated without spin–orbit coupling, which can shift them with such heavy atoms.", "The remaining notes are on the crystal's structure and ground state.", "With spin–orbit coupling a gap in r²SCAN is usually too narrow, so it needn't be nearer the real one than the gap without."], "caution": "Some of these results are doubtful; see the notes after them.", "structure": {"cell": {"a": 5.528, "c": 13.744}, "sites": [["Bi", "6a", 0, 0, 0], ["Ga", "6a", 0, 0, 0.2228], ["O", "18b", 0.1174, 0.3508, 0.2878]], "relaxed_in": "r²SCAN", "starting_structure": "a calculated one from the Materials Project"}, "values": {"conductivity_W_per_m_K": 4.2, "conductivity_by_axis_W_per_m_K": {"a": 4.0, "b": 4.0, "c": 4.6}, "isotopically_pure_conductivity_W_per_m_K": 4.2, "conductivity_in_100_nm_grains_W_per_m_K": 2.8, "frequency_below_which_heat_is_carried_in_100_nm_grains_cm-1": {"50%": 56, "90%": 247}, "percent_of_heat_by_the_lowest_three_branches_in_100_nm_grains": 68, "lattice_thermal_diffusivity_mm2_per_s": 1.5, "isochoric_heat_capacity_MJ_per_m3_K": 2.78, "heat_carriers": {"median_free_path_nm": 50, "median_speed_km_per_s": 2.7, "median_lifetime_ps": 16, "percent_of_heat_capacity_that_carries_half_the_heat": 0.39}, "frequency_below_which_heat_is_carried_cm-1": {"50%": 45, "90%": 182}, "percent_of_heat_by_frequency_cm-1": {"0 to 50": 60, "50 to 100": 26, "100 to 150": 2, "150 to 200": 4, "200 to 250": 2, "250 to 300": 1, "over 300": 5}, "percent_of_heat_by_branch": {"1": 19, "2": 28, "3": 33, "4": 1, "5": 4, "6": 2, "7 to 30": 12}, "modes_that_carry_the_most_heat": [{"branch": 3, "at": "q = (0, 0, 1/5)", "equivalent_wavevectors": 2, "frequency_cm-1": 25, "speed_km_per_s": 5.0, "lifetime_ps": 180, "percent_of_heat": 8.2}, {"branch": 3, "at": "q = (1/9, 0, 0)", "equivalent_wavevectors": 6, "frequency_cm-1": 40, "speed_km_per_s": 5.0, "lifetime_ps": 28, "percent_of_heat": 6.6}, {"branch": 3, "at": "q = (1/9, 0, 1/5)", "equivalent_wavevectors": 6, "frequency_cm-1": 48, "speed_km_per_s": 4.9, "lifetime_ps": 22, "percent_of_heat": 3.9}, {"branch": 2, "at": "q = (0, 1/9, 1/5)", "equivalent_wavevectors": 6, "frequency_cm-1": 28, "speed_km_per_s": 2.9, "lifetime_ps": 58, "percent_of_heat": 3.6}, {"branch": 1, "at": "q = (0, 1/9, 1/5)", "equivalent_wavevectors": 6, "frequency_cm-1": 27, "speed_km_per_s": 2.7, "lifetime_ps": 61, "percent_of_heat": 3.5}, {"branch": 2, "at": "q = (1/9, 0, 0)", "equivalent_wavevectors": 6, "frequency_cm-1": 20, "speed_km_per_s": 2.8, "lifetime_ps": 46, "percent_of_heat": 3.4}, {"branch": 2, "at": "q = (1/9, 0, 1/5)", "equivalent_wavevectors": 6, "frequency_cm-1": 25, "speed_km_per_s": 2.9, "lifetime_ps": 48, "percent_of_heat": 3.0}, {"branch": 3, "at": "q = (0, 1/9, 1/5)", "equivalent_wavevectors": 6, "frequency_cm-1": 43, "speed_km_per_s": 4.5, "lifetime_ps": 19, "percent_of_heat": 3.0}], "heat_capacity_weighted_anharmonic_linewidth_percent_of_frequency": 4.6, "cubic_forces_at_classical_thermal_displacements_percent_of_harmonic": 15, "four_phonon_percent_of_heat_carrying_phonons_scattering": 12, "tunnelling_percent_of_conductivity": 14}, "ground_state": {"method": "r²SCAN", "program": "dft", "energy_above_hull_meV_per_atom": 51, "magnetic_order": "none"}, "notes_on_the_results": {"notes": ["The conductivity would be 13% higher without four-phonon scattering, and unchanged in the relaxation-time approximation.", "Our own correction for the longest sound waves, which phono3py's mesh samples poorly, gives 12% of the conductivity.", "The grains' walls are taken to scatter every phonon. The conductivity in grains includes 0.56 W/(m K) of tunnelling, which was calculated again with the walls' scattering added to the modes' widths.", "Tunnelling isn't calculated again for the mean values without four-phonon scattering and with one isotope of each element, but is held at 0.57 W/(m K).", "By the fitted force constants, the lowest optical mode at Γ is 83 cm⁻¹, moving the atoms mostly perpendicular to c, with 89% of its kinetic energy on Bi; and the lowest mode of the waves that double the cell, at q = (0, 1/2, 1), is 52 cm⁻¹, moving the atoms mostly perpendicular to c, with 74% of its kinetic energy on Bi, 14% on Ga and 12% on O. A mode can be low because its atoms are heavy, so these shares needn't show which atom is held most loosely.", "At 300 K its phonons are strongly damped. Heat then also shifts their frequencies, which is left out, and can change the value by a third or more.", "A separate calculation of its harmonic spectrum, by frozen waves, found no imaginary mode at its own wavevectors.", "The remaining notes are on the crystal's structure and ground state.", "Another structure of this formula, a measured one (COD 4002370) in space group Pcca, lies 35 meV per atom below the crystal.", "Without spin–orbit coupling, a wide gap in r²SCAN of an oxide of Bi is typically within about 10% of the measured edge of absorption."]}, "run_times": {"this_property": ["Drawing of randomly displaced supercells: 2 s on 4 vCPUs (AMD EPYC).", "r²SCAN single point, 144 runs: from 11 s (30 atoms, 9 k-points) to 33 s (50 atoms, 9 k-points) on 4 vCPUs (AMD EPYC), summing to 49 min.", "r²SCAN single point, 2 runs (50 atoms, 12 k-points): 13 to 14 s each on 16 vCPUs (AMD EPYC).", "r²SCAN DFPT permittivity and Born charges with their ground state (10 atoms, 4×4×4 k-mesh, further k-points of its own for the field's response): 18 s on 4 vCPUs (AMD EPYC).", "phono3py and FourPhonon, phonon Boltzmann transport with three-phonon scattering and randomly sampled four-phonon processes, after a fit of force constants to given forces (10 atoms, 1,215 three-phonon q-points): 3.1 min on 16 vCPUs (AMD EPYC).", "Together these used 4.3 vCPU-hours."]}}